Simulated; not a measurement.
{"formula": "Ag2Pd14Te9", "space_group": "I4/m", "property": "optical response and colour of a metal", "method": {"name": "r²SCAN", "program": "dft", "known_error": "In our tests on 21 metals, its reflectance near 633 nm missed the measured one by 4 percentage points in the median, but by 19 to 28 in copper, TiN and AuAl₂, and in an earlier test by 38 in VN."}, "notes": ["The spectrum is that of independent particles, without local fields or spin–orbit coupling. The free electrons' damping isn't calculated, but taken as 0.1 eV. The transitions between bands are smeared by 0.1 eV, and their lifetimes, which would smooth peaks and dips, are left out.", "A reflectance is a flat surface's at normal incidence, and the colour is that of its mirror reflection in daylight. They and ε are means over polarisations. The film is free-standing and has that mean ε, and the sunlight is AM1.5G. The sphere is far smaller than the wavelength, and a value for a range is a mean over photon energy.", "The lowest plasmon is taken as the first energy at which ε₁ rises through zero with an ε₂ under 2, or under 5 if that zero is sharp. The strongest peak of energy loss can lie far higher. Over 8 eV ε₁ often grazes zero, so the plasmon can be many eV wide, and another zero could have counted. Its energy hasn't been tested against measurement."], "values": {"unscreened_plasma_energy_of_free_electrons_eV": 2.32, "least_unscreened_plasma_energy_over_polarisations_eV": 1.95, "polarisation_of_plasmon_and_onset": "across c", "lowest_plasmon_eV": 16.09, "interband_onset_eV": null, "reflectance_percent": {"450 nm": 47, "550 nm": 57, "633 nm": 61, "650 nm": 62}, "permittivity_at_633_nm": {"ε1": -7.3, "ε2": 17}, "interband_ε2": {"0.5 eV": 83, "0.75 eV": 50, "1 eV": 44, "1.25 eV": 36, "1.5 eV": 30, "2 eV": 16, "3 eV": 8.6, "5 eV": 6.4}, "plasmonic_quality_−ε1/ε2_at_633_nm": 0.43, "colour_CIELAB": {"L*": 80, "a*": 1, "b*": 9, "C*": 9}, "sunlight_absorbed_by_an_opaque_piece_percent": 40, "daylight_through_a_10_nm_film_percent": 31, "width_of_hyperbolic_range_eV": 0.0, "absorption_of_a_small_sphere_in_water_um2_per_um3": {"400 to 700 nm": 22, "700 to 1350 nm": 4.6}, "mean_interband_ε2_from_800_to_2500_nm": 45}, "structure": {"cell": {"a": 9.032, "c": 11.97}, "sites": [["Ag", "4e", 0, 0, 0.3142], ["Pd", "4c", 0, 0.5, 0], ["Pd", "8h", 0.2948, 0.4063, 0], ["Pd", "16i", 0.0713, 0.2194, 0.1414], ["Te", "2a", 0, 0, 0], ["Te", "16i", 0.1278, 0.3105, 0.3539]], "relaxed_in": "r²SCAN", "starting_structure": "a measured one from the Crystallography Open Database"}, "ground_state": {"method": "r²SCAN", "program": "dft", "energy_above_hull_meV_per_atom": 40, "magnetic_order": "none"}, "notes_on_the_results": {"notes": ["The DFT code found the electrons' ground state again for the spectrum, with its own PAW datasets, at the structure that an earlier build had relaxed. The spectrum's ε₁ includes, at each photon energy, the part from the empty bands above those that are summed, and from the atoms' cores where their datasets allow that.", "The free electrons' plasma energy is 2.32 eV (2.5 across c and 1.9 along c). The plasmon is given for light polarised across c, where the crystal conducts best. That polarisation's ε₁ first rises through zero at 3.04 eV, but with an ε₂ of 8.1 that is too damped to count as a plasmon. The lowest zero that is sharp, or has little loss, is the plasmon at 16.09 eV.", "For light polarised across c, the ε₂ of the transitions between bands is already over 1 at 0.3 eV, the lowest energy that is looked at, so no onset is given. A clear window, in which it stays under 1 just above the plasmon, is looked for only where the plasmon lies under 5 eV.", "At 633 nm, depending on the polarisation, it reflects 60% across c and 63% along c, a contrast of 3 points.", "The absorption of a small sphere of it in water has no strong, clear peak between 0.5 and 5 eV, but rises to 62 μm² per μm³ by 5 eV. The sphere's plasmon needs ε₁ near −3.5 and a small ε₂.", "From 6.51 eV to 7.46 eV, ε₁ is negative for one polarisation and positive for another, and that is the widest of several such stretches. But to count as hyperbolic it has to be larger in size than ε₂ in both, and no such range is 0.05 eV wide. Within that stretch it comes nearest at 7.20 eV, where ε is 0.49 + 4.4i across c and −0.28 + 4.7i along c."]}, "run_times": {"this_property": ["r²SCAN single point with independent-particle optics (25 atoms, 5×5×5 k-mesh, 211 empty bands, k·p interpolation between the k-points): 70 s on 16 vCPUs (Intel Xeon)."]}}